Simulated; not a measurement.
{"formula": "LaFe4Ge6", "space_group": "I-42m", "property": "orbital make-up of the electronic states", "method": {"name": "r²SCAN, with Löwdin's projections of the states", "program": "our DFT code", "known_error": "In our tests on 61 crystals, our DFT code and VASP agreed within 0.05 eV on a centre and 1 point on a share nine times in ten, but another choice of orbitals often changes a share by 10 to 60% of itself, and typically moves a centre by 0.1 eV, or by 0.3 for an early metal's d and 0.7 for a metal's p."}, "notes": ["Our DFT code projects the states on free atoms' orbitals, made orthogonal by Löwdin's method, and our own script averages over energy, so counts and shares are approximate.", "A shell's centre is the mean energy of the middle 80% of its filled states, over all its element's atoms, and its marks are the means around their 10% and 90% points. Its count includes its share of the bonds, so a formally empty shell has one too.", "Energies are from the Fermi level, and states are counted down to −12 eV, or −17 for La 5d, Ge 4s and Ge 4p. A shell may have gaps between its marks, so its centre is a mean and needn't be a level. Weight in a distant band can pull a mark far out, and the centre too.", "Densities of states are of both spins, and are converged to about 5%, except beside narrow peaks and in dips. Those at the Fermi level are averaged over about 0.1 eV, so beside a steep edge they take in its tail.", "The rest of the states lies in shells that aren't named, such as most elements' outer s, or in no orbital, as between the atoms. Most metals' empty p shells aren't projected on, so their neighbours' counts and shares take in part of that weight.", "The d shell of La is wide enough to take in part of the neighbours' states, so its weight in the filled states and at the Fermi level can be too high.", "The f shell of La is empty in the free atom, so its count is mixed in from other states, and its weight in the filled states and at the Fermi level depends much on the projection.", "The remaining notes are on the crystal's structure and ground state.", "r²SCAN puts the magnetic metals Cr, Fe and Co too low in energy beside many of their compounds, so one that has been made can seem unstable, most of all where that element is among its competing phases.", "r²SCAN can give a metal moments that are too large, or that the real one lacks, and can choose the wrong order."], "caution": "The crystal's structure or ground state is in some doubt; see the notes after the results.", "structure": {"cell": {"a": 6.37, "c": 8.716}, "sites": [["La", "2a", 0, 0, 0], ["Fe", "8i", 0.1554, 0.1554, 0.4108], ["Ge", "4c", 0, 0.5, 0], ["Ge", "8i", 0.1898, 0.1898, 0.6982]], "relaxed_in": "r²SCAN", "starting_structure": "a guess, made by putting other elements into a known structure and scaling its cell"}, "values": {"filled_shells": {"La 5d": {"electrons_per_atom": 2.4, "centre_eV": -3.5, "lower_mark_eV": -9.3, "upper_mark_eV": -0.9}, "La 4f": {"electrons_per_atom": 0.2, "centre_eV": -1.82, "lower_mark_eV": -5.7, "upper_mark_eV": -0.4}, "Fe 3d": {"electrons_per_atom": 7.0, "centre_eV": -2.22, "lower_mark_eV": -4.4, "upper_mark_eV": -0.7}, "Ge 4s": {"electrons_per_atom": 1.5, "centre_eV": -8.81, "lower_mark_eV": -11.1, "upper_mark_eV": -4.1}, "Ge 4p": {"electrons_per_atom": 2.7, "centre_eV": -3.53, "lower_mark_eV": -7.9, "upper_mark_eV": -1.1}}, "states_at_the_fermi_level_per_eV_per_atom": 0.11, "mean_states_per_eV_per_atom_in_ranges_from_the_fermi_level": {"−1.5 to 0 eV": 0.73, "−0.3 to 0 eV": 0.29, "0 to 0.3 eV": 0.34, "0 to 1.5 eV": 0.63}, "shares_at_the_fermi_level_percent": {"Fe 3d": 69, "Ge 4p": 19, "La 5d": 5, "Ge 4s": 2, "La 4f": 1, "the rest": 3}, "states_at_the_fermi_level_per_eV_per_atom_of_its_element": {"La 5d": 0.056, "La 4f": 0.018, "Fe 3d": 0.22, "Ge 4s": 0.005, "Ge 4p": 0.039}}, "ground_state": {"method": "r²SCAN", "program": "our DFT code", "energy_above_hull_meV_per_atom": 120, "magnetic_order": "antiferromagnetic"}, "notes_on_the_results": {"notes": ["Within 1.5 eV of the Fermi level the density of states, per eV and atom and averaged over about 0.1 eV, is highest (1.07) at the lower end of that range. Within 1.5 eV of the Fermi level it is lowest (0.11) at −0.05 eV.", "The remaining notes are on the crystal's structure and ground state.", "In its magnetic order, a distortion shifts atoms by up to 0.03 Å, which is averaged out in the structure that is given."]}, "run_times": {"this_property": ["Our DFT code, r²SCAN single point with density of states (22 atoms, 144 k-points, 968-point k-mesh for the density of states, spin-polarised): 3.2 min on 16 vCPUs (AMD EPYC)."]}}